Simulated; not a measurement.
{"formula": "SnTe2", "space_group": "Ibam", "property": "band gap", "method": {"name": "HSE06, without phonons or spin–orbit coupling, but for the values that name the coupling", "program": "dft", "known_error": "In our tests on 27 semiconductors to which it gave under 1 eV, HSE06 missed the measured gap by 0.2 eV on average."}, "notes": ["The change that spin–orbit coupling makes to the gap is from HSE06 made self-consistent with it.", "The gap with the coupling is the one to compare with measurement.", "In our tests on 16 gaps under 4 eV, HSE06 with the coupling was 0.2 eV narrower than measured on average, and it can be 1 eV narrower in an ionic crystal.", "Coordinates of k are in the reciprocal axes of the conventional cell."], "caution": "The crystal's structure or ground state is in some doubt; see the notes after the results.", "structure": {"cell": {"a": 6.916, "b": 9.715, "c": 7.017}, "sites": [["Sn", "4a", 0, 0, 0.25], ["Te", "8j", 0.2634, 0.3559, 0]], "relaxed_in": "r²SCAN+rVV10", "starting_structure": "a calculated one from the Open Quantum Materials Database"}, "values": {"band_gap_eV": 0.56, "gap_type": "indirect", "valence_top_at": "Γ", "conduction_bottom_at": "zone-boundary point k = (0, 1, 0)", "least_direct_gap_eV": 0.9, "least_direct_gap_at": "zone-boundary point k = (0, 1, 0)", "band_gap_with_spin_orbit_eV": 0.29, "least_direct_gap_with_spin_orbit_eV": 0.94}, "ground_state": {"method": "r²SCAN+rVV10", "program": "dft", "energy_above_hull_meV_per_atom": 101, "band_gap_eV": 0.14, "band_gap_with_spin_orbit_eV": 0.0, "magnetic_order": "none"}, "notes_on_the_results": {"notes": ["The remaining notes are on the crystal's structure and ground state.", "The crystal's relaxation moved far from the starting structure.", "Another structure of this formula, one built by analogy with a form of SnS₂, in space group P6_3mc, lies 58 meV per atom below the crystal."]}, "run_times": {"this_property": ["HSE06 single point with band energies, 4 runs (6 atoms): from 20 s (4×4×4 k-mesh, bands at 1 k-point) to 25 s (48 k-points, bands at 3 k-points) on 16 vCPUs (Intel Xeon), summing to 91 s.", "HSE06+SOC single point (6 atoms, 48 k-points): 63 s on 16 vCPUs (Intel Xeon).", "HSE06+SOC single point with band energies (6 atoms, 48 k-points, bands at 4 k-points): 2.8 min on 16 vCPUs (Intel Xeon).", "Together these used 86 vCPU-minutes."]}}